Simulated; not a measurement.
{"formula": "Ba2Sn7", "space_group": "R-3m", "property": "orbital make-up of the electronic states", "method": {"name": "r²SCAN, with Löwdin's projections of the states", "program": "our DFT code", "known_error": "In our tests on 61 crystals, our DFT code and VASP agreed within 0.05 eV on a centre and 1 point on a share nine times in ten, but another choice of orbitals often changes a share by 10 to 60% of itself, and typically moves a centre by 0.1 eV, or by 0.3 for an early metal's d and 0.7 for a metal's p."}, "notes": ["Our DFT code projects the states on free atoms' orbitals, made orthogonal by Löwdin's method, and our own script averages over energy, so counts and shares are approximate.", "A shell's centre is the mean energy of the middle 80% of its filled states, over all its element's atoms, and its marks are the means around their 10% and 90% points. Its count includes its share of the bonds, so a formally empty shell has one too.", "Energies are from the Fermi level, and states are counted down to −17 eV. A shell may have gaps between its marks, so its centre is a mean and needn't be a level. Weight in a distant band can pull a mark far out, and the centre too.", "Densities of states are of both spins, and are converged to about 5%, except beside narrow peaks and in dips. Those at the Fermi level are averaged over about 0.1 eV, so beside a steep edge they take in its tail.", "The rest of the states lies in shells that aren't named, such as most elements' outer s, or in no orbital, as between the atoms. Most metals' empty p shells aren't projected on, so their neighbours' counts and shares take in part of that weight.", "The empty d shell of Ba is projected on for the shares, and not for the counts.", "The d shell of Ba is wide enough to take in part of the neighbours' states, so its weight at the Fermi level can be too high.", "These states are calculated without spin–orbit coupling, which would split Ba 5p and Sn 5p.", "The remaining notes are on the crystal's structure and ground state.", "r²SCAN puts grey tin, the reference for Sn, about 0.1 eV per atom too far below white tin, the metal (against the real difference in Mehl et al., arXiv:2010.07168). So a metal's formation energy can be about 0.1 eV too high for each Sn atom, as our fit to measured intermetallics also finds, with a wide scatter. That changes its energy above the hull only where elemental Sn is a competing phase."], "values": {"filled_shells": {"Ba 5p": {"electrons_per_atom": 6.0, "centre_eV": -14.5, "lower_mark_eV": -14.6, "upper_mark_eV": -14.3}, "Sn 5s": {"electrons_per_atom": 1.7, "centre_eV": -6.74, "lower_mark_eV": -9.9, "upper_mark_eV": -1.9}, "Sn 5p": {"electrons_per_atom": 2.7, "centre_eV": -2.94, "lower_mark_eV": -8.1, "upper_mark_eV": -0.6}}, "states_at_the_fermi_level_per_eV_per_atom": 0.58, "mean_states_per_eV_per_atom_in_ranges_from_the_fermi_level": {"−1.5 to 0 eV": 0.5, "−0.3 to 0 eV": 0.5, "0 to 0.3 eV": 0.53, "0 to 1.5 eV": 0.63}, "shares_at_the_fermi_level_percent": {"Sn 5p": 61, "Ba 5d": 20, "Sn 5s": 14, "the rest": 5}, "states_at_the_fermi_level_per_eV_per_atom_of_its_element": {"Ba 5d": 0.51, "Sn 5s": 0.11, "Sn 5p": 0.45}}, "structure": {"cell": {"a": 6.481, "c": 47.476}, "sites": [["Ba", "6c", 0, 0, 0.3502], ["Ba", "6c", 0, 0, 0.4463], ["Sn", "3a", 0, 0, 0], ["Sn", "6c", 0, 0, 0.1107], ["Sn", "6c", 0, 0, 0.2219], ["Sn", "9d", 0.5, 0, 0.5], ["Sn", "18h", 0.1654, 0.8346, 0.9434]], "relaxed_in": "r²SCAN", "starting_structure": "a calculated one from the Alexandria database"}, "ground_state": {"method": "r²SCAN", "program": "our DFT code", "energy_above_hull_meV_per_atom": 178, "magnetic_order": "none"}, "notes_on_the_results": {"notes": ["Within 1.5 eV of the Fermi level the density of states, per eV and atom and averaged over about 0.1 eV, is highest (0.76) at +0.80 eV. Within 1.5 eV of the Fermi level it is lowest (0.42) at −0.25 eV."]}, "run_times": {"this_property": ["Our DFT code, r²SCAN single point with density of states, 2 runs (18 atoms, 7×7×7 k-mesh, 12×12×12 k-mesh for the density of states): 3.4 to 4.1 min each on 16 vCPUs (Intel Xeon).", "Of these, the runs added for the analysis of the shells (methods run: r²SCAN) used 66 vCPU-minutes.", "Of these, the runs added for the analysis of the Fermi level (methods run: r²SCAN) used 55 vCPU-minutes.", "A calculation may also rest on runs that weren't added for it."]}}